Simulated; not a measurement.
{"formula": "ZrTi3C2", "space_group": "P-3m1", "property": "relaxed structure and formation energy", "method": {"name": "r²SCAN", "program": "dft", "known_error": "On alloys and other crystals with few anions or none in our tests, it missed measured formation enthalpies by 0.05 eV per atom and volumes by 1.5% on average. Its competing phases and elements may have used one too. Put on one zero, their energies agreed within 0.13 meV per atom in nine of ten, but about one magnetic run in fifty ended in another state."}, "notes": ["A learned potential took the relaxation's first steps, and DFT finished it. No distortion of lower symmetry was looked for, except any that an order of spins or orbitals brings, so the crystal may be unstable against one.", "The hull is built from a list of measured and predicted phases of these elements, in the same method. Most of those were relaxed by a learned potential and then loosely by DFT, which in a few left the potential's cell as it was.", "In our tests the cohesive energies of 22 transition metals missed by 0.4 eV per atom on average, and a compound carries its elements' errors in proportion.", "The states at the Fermi level are averaged over about 0.1 eV.", "A label such as C1 counts that element's sites, in the structure's order.", "Our list of phases has no other structure of this formula, so none was compared."], "caution": "Some of these results are doubtful; see the notes after them.", "values": {"formation_energy_eV_per_atom": -0.674, "energy_above_hull_meV_per_atom": 78, "cohesive_energy_eV_per_atom": 6.5, "band_gap_eV": 0.0, "states_at_fermi_level_per_eV_per_atom": 0.55, "unenhanced_sommerfeld_coefficient_mJ_per_K2_per_mol_of_atoms": 1.3, "density_g_per_cm3": 4.99, "volume_Å3_per_atom": 14.37, "magnetic_order": "ferromagnetic", "kind_of_order_is_decided_in_this_method": false, "net_moment_μB_per_formula_unit": 0.42, "dimensions_of_bonding": 3, "is_polar": false, "nearest_neighbours_Å": {"Ti–C": 2.12, "Zr–C": 2.27}, "neighbours": {"Zr": "3 C at 2.27 Å and 12 Ti (3 at 3.07, 6 at 3.13 and 3 at 3.16 Å)", "Ti": "3 C (2 at 2.12 and 1 at 2.14 Å), 8 Ti at 2.89 to 3.38 Å and 4 Zr (1 at 3.07, 2 at 3.13 and 1 at 3.16 Å)", "C1": "6 Ti at 2.14 Å [CTi₆ octahedron, angles 85 to 95°]", "C2": "4 Ti at 2.12 Å and 2 Zr at 2.27 Å [CTi₄Zr₂ octahedron, angles 86 to 94°]"}, "lowest_mixture_of_other_formulas": [{"formula": "Ti3C2", "space_group": "Fddd", "share_of_atoms": 0.833, "formation_energy_eV_per_atom": -0.903, "structure_is_from": "Alexandria"}, {"formula": "Zr", "share_of_atoms": 0.167}], "energy_above_that_mixture_meV_per_atom": 78}, "structure": {"cell": {"a": 6.247, "c": 5.102}, "sites": [["Zr", "2d", "1/3", "2/3", 0.2688], ["Ti", "6i", 0.1678, 0.8322, 0.7793], ["C", "1a", 0, 0, 0], ["C", "3e", 0.5, 0, 0]], "relaxed_in": "r²SCAN", "before_relaxation": {"source": "a calculated one from the Alexandria database", "space_group": "P-3m1", "cell": {"a": 6.256, "c": 5.109}, "sites": [["Zr", "2d", "1/3", "2/3", 0.2684], ["Ti", "6i", 0.1674, 0.8326, 0.7779], ["C", "1a", 0, 0, 0], ["C", "3e", 0.5, 0, 0]]}}, "notes_on_the_results": {"notes": ["Through its 3 C, Zr shares edges with 3 Ti, and corners with 3 Zr (Zr–C–Zr 180°) and 6 Ti. Through its 3 C, Ti shares edges with 1 Zr and 2 Ti, and corners with 2 Zr and 7 Ti (Ti–C–Ti 94 to 180°).", "The formation energy is relative to ω-Zr (lower in r²SCAN than its usual form), ω-Ti (lower in r²SCAN than its usual form) and graphite.", "The magnetic order is undecided, since a rougher run with opposed spins, which are slight within the atomic spheres, ended near or below parallel spins and wasn't followed up. DFT often gives a metal weak moments that the real one lacks, so this one's may not be real."]}, "run_times": {"relaxation_and_ground_state": ["The learned potential PET-MAD, first guess at the structure, which DFT may not use (12 atoms): 13 s on 4 vCPUs (AMD EPYC).", "r²SCAN single point, 11 runs: from 8 s (12 atoms, 243 k-points, light settings) to 2.2 min (12 atoms, 243 k-points, spin-polarised, light settings) on 4 vCPUs, summing to 9.1 min.", "r²SCAN relaxation (12 atoms, 252 k-points, spin-polarised, 4 steps): 24 s on 4 vCPUs (AMD EPYC 9R45).", "r²SCAN single point with band energies (12 atoms, 640 k-points, bands at 165 k-points, spin-polarised): 2.4 min on 4 vCPUs (Intel Xeon Platinum 8259CL).", "Together these used 48 vCPU-minutes."]}}